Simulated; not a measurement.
{"formula": "Ca6NiAg2", "space_group": "P2_1/c", "property": "plasma frequency and Fermi velocity", "method": {"name": "r²SCAN", "program": "The DFT code and BoltzTraP2 26.3.1", "known_error": "In our tests on 28 metals, its plasma frequencies missed the measured ones by 13% in the median and were mostly too high, most of all in the magnets Fe and FeSn, at 1.7 and 2.6 times the measured."}, "notes": ["BoltzTraP2 interpolated the bands from 5952 irreducible k-points. The sums over the Fermi surface are at 300 K, without spin–orbit coupling. The plasma frequency is Drude's, unscreened. All electrons are taken to have one mean free path λ, which isn't calculated. Correlations that make electrons heavier are left out."], "structure": {"cell": {"a": 6.871, "b": 7.966, "c": 12.152, "beta": 123.18}, "sites": [["Ca", "4e", 0.0958, 0.1877, 0.4406], ["Ca", "4e", 0.2748, 0.6692, 0.4388], ["Ca", "4e", 0.3839, 0.033, 0.2502], ["Ni", "2a", 0, 0, 0], ["Ag", "4e", 0.1861, 0.1166, 0.742]], "relaxed_in": "r²SCAN", "starting_structure": "a calculated one from the Alexandria database"}, "values": {"plasma_frequency_eV": 2.27, "rms_fermi_velocity_1e5_m_per_s": 3.41, "resistivity_times_mean_free_path_1e-16_ohm_m2": 35.3, "lowest_plasma_frequency_eV": 1.95, "highest_plasma_frequency_eV": 2.45, "resistivity_times_mean_free_path_along_best_axis_1e-16_ohm_m2": 31.4, "resistivity_times_mean_free_path_along_worst_axis_1e-16_ohm_m2": 44.0}, "ground_state": {"method": "r²SCAN", "program": "dft", "energy_above_hull_meV_per_atom": 47, "magnetic_order": "none"}, "notes_on_the_results": {"notes": ["The plasma frequency is 2.45 eV at 22° from the normal to the bc plane, 2.39 along b and 1.95 at 3° from [10−1], with a root mean square of 2.27. On their own k-mesh, these sums have 0.52 states per eV and atom at the Fermi level.", "The resistivity times λ is 31.4 × 10⁻¹⁶ Ω m² at 22° from the normal to the bc plane, 32.8 along b and 44.0 at 3° from [10−1], with a harmonic mean of 35.3."]}, "run_times": {"this_property": ["r²SCAN single point with band energies, 20 runs (18 atoms, 90 k-points): from 26 s (bands at 45 k-points) to 95 s (bands at 744 k-points) on 16 vCPUs, summing to 21 min.", "BoltzTraP2, band interpolation and Boltzmann transport, 5 runs (18 atoms, 10 bands): from 2 s (45 irreducible k-points) to 18 s (2,108 irreducible k-points) on 4 vCPUs, summing to 28 s.", "BoltzTraP2, band interpolation and Boltzmann transport (18 atoms, 10 bands, 5,952 irreducible k-points): 1.7 min on 32 vCPUs (AMD EPYC).", "Together these used 6.5 vCPU-hours."]}}